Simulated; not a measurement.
{"formula": "Mg5ZnO6", "space_group": "C2/m", "property": "point defect", "of": {"defect": "interstitial Mg"}, "method": {"name": "r²SCAN supercell at one k-point, searched from several starting structures in PBEsol, corrected for its size, and set against HSE06's band edges", "program": "VASP 6.6.1, with our DFT code for the band edges and the permittivity, and pydefect 0.10.1 for the correction"}, "notes": ["Charges from +2 to 0 were calculated, in a supercell of 96 atoms whose images lie 10.3 Å apart. There, at one mean-value k-point, away from Γ, VASP relaxed seven defect structures with PBEsol, and then, with r²SCAN, the best at each charge that the defect held. A relaxation stops, often at its first step in the second functional, once it is predicted to gain under 4 meV more in the first or 8 meV in the second, and that gain is counted. One that runs out of steps may have up to 50 meV left. The size correction (after Kumagai and Oba) uses a static permittivity of 11.3 to 11.4 by axis.", "O₂ is taken as no richer than at 1000 K and 1 bar, and all else is at 0 K.", "Only its likeliest places were calculated, so a lower one may have been missed. Only the nearest neighbours are listed, so longer bonds may be left out. HSE06 often makes so wide a gap too narrow, by a few tenths of an eV or, in the widest, by over 2 eV, so levels may lie further from one edge or both than is given, and one just inside the true gap may be missed. The edges' error also passes into the formation energies of charged states, and of those with a shallow or localised carrier.", "The remaining notes are on the crystal's structure and ground state.", "The gap in r²SCAN is typically 20 to 30% too narrow, by our tests."], "caution": "Some of these results are doubtful; see the notes after them.", "structure": {"cell": {"a": 5.164, "b": 8.94, "c": 5.163, "beta": 109.51}, "sites": [["Mg", "2a", 0, 0, 0], ["Mg", "4g", 0, 0.3346, 0], ["Mg", "4h", 0, 0.1669, 0.5], ["Zn", "2d", 0, 0.5, 0.5], ["O", "4i", 0.2467, 0, 0.7535], ["O", "8j", 0.2472, 0.1687, 0.2479]], "relaxed_in": "r²SCAN", "starting_structure": "a calculated one from the Alexandria database"}, "values": {"host_band_gap_eV": 5.5, "stable_charges": [2, 1], "further_charges_may_be_stable": true, "transition_levels": [{"charges": "+2/+1", "above_valence_band_eV": null, "below_conduction_band_eV": null}], "formation_energy_with_fermi_level_at_valence_band_top_eV": {"+2": 0.73, "+1": null}, "formation_energy_with_fermi_level_in_mid_gap_eV": 6.23, "growth_for_these_energies": {"favours_the_defect": "most", "chemical_potentials_from_elements_at_0_K_eV": {"Mg": -2.67}, "in_equilibrium_with": ["the phases into which the crystal would decompose, in its place", "elemental Zn", "solid MgO from the Materials Project", "solid ZnO from the Materials Project"]}, "opposite_growth": {"chemical_potentials_from_elements_at_0_K_eV": {"Mg": -4.85}, "in_equilibrium_with": ["the phases into which the crystal would decompose, in its place", "O₂ gas at 1000 K and 1 bar", "solid MgO from the Materials Project"], "adds_to_formation_energy_eV": 2.17}, "unpaired_electrons": {"+2": 0, "+1": 1}}, "ground_state": {"method": "r²SCAN", "program": "our DFT code", "energy_above_hull_meV_per_atom": 15, "magnetic_order": "none"}, "notes_on_the_results": {"notes": ["Aligned by the mean electrostatic potential, HSE06's valence-band top lies 0.93 eV below r²SCAN's, and its conduction-band bottom 0.13 eV above r²SCAN's, whose gap is 4.44 eV with the supercell's settings. Unless it is said below, a deep level stays put while those edges move, so its depth changes by that edge's shift.", "It isn't known whether the defect can turn negative.", "At a charge of +2, it has 3 O at 1.93 Å and 1 Zn at 2.27 Å, and one Zn atom has moved 1.8 Å away from it. At a charge of +1 the defect has the localised electron. 40% of its orbital is on one Zn, with 10% on one Mg and 26% in all on three O nearby. The Zn's 4 bonds to O, of 1.89 Å, lengthen by between 0.03 and 0.83 Å. The Zn moves 1.03 Å relative to those neighbours.", "At a charge of 0 it or the atoms near it can rearrange, but the best such structure that was found misses being stable by 0.41 eV where it comes nearest: it has 4 O at 1.89 to 2.23 Å and 1 Zn at 2.12 Å, and one Zn atom has moved 0.8 Å away from it.", "These energies put the crystal 15 meV per atom above its competing phases of other formulas, which is within the functional's error, so it is taken as level with them, which narrows the chemical potentials' range or fixes them. From its element at 0 K, whatever else that would form, it costs 2.67 eV less.", "The following capture's numbers are only for information, and aren't settled, since the energy of one of its two charges isn't. At a charge of +1 the defect can capture a hole from the valence-band top, which frees 3.98 eV. The atoms then move, by 9.3 amu^½ Å in mass-weighted distance, and give 1.89 eV to phonons, so the emission peaks at 2.09 eV. Of that relaxation, 0.45 eV is the correction for the cell's size, mostly for the ions' polarisation beyond it. The motion and its forces are only those within the cell. By the forces that set off that motion, the phonons' mean energy is 57 meV, and so the Huang–Rhys factor is 33. That makes the band 0.78 eV wide at half its height in the cold, and 0.86 eV at 300 K. The two states' parabolas cross 0.58 eV up, which is the classical barrier to capture without light. Any error in HSE06's gap passes into these energies.", "These further numbers aren't settled. By r²SCAN's own states, at +2, +1 and 0, without the trapped one, (+1/0) lies 0.47 eV below the conduction-band bottom.", "At a charge of +1 the electron is loosely trapped. In our tests such ones came out up to 1.1 eV deeper than in HSE06, so that charge's energy and levels aren't settled. Whether a charge more negative than +1 is stable isn't known, since that turns on an energy that this method can't give.", "These numbers aren't settled, and are only for information. With the Fermi level at the valence-band top, the formation energy came out at 4.71 eV at a charge of +1 and 10.17 eV or less at 0. A bound isn't a run's energy, but that of the next charge with a weakly bound carrier added. A localised carrier's energy is from an orbital of the distorted cell without it, and moves with its band edge from r²SCAN to HSE06. Counted from the valence-band top, the runs put the level (+2/+1) at 3.98 eV."], "on_the_method": {"known_error": "This sort of defect wasn't checked systematically, but donors' levels deeper than 0.1 eV were 0.4 eV from measured ones on average, and anion vacancies' 0.6 eV; formation energies were 0.5 eV off for Schottky and Frenkel pairs, nearly all in halides, and a like calculation of neutral oxygen vacancies was 0.8 eV off."}}, "run_times": {"this_property": ["Our DFT code, r²SCAN single point (12 atoms, 84 k-points): 6 s on 4 vCPUs (AMD EPYC).", "Our DFT code, HSE06 single point with band energies (12 atoms, 60 k-points, bands at 2 k-points): 35 s on 16 vCPUs (AMD EPYC).", "Our DFT code, r²SCAN single point with band energies (12 atoms, 192 k-points, bands at 4 k-points): 11 s on 4 vCPUs (AMD EPYC).", "Our DFT code, r²SCAN DFPT Γ-point phonons, permittivity and Born charges with their ground state (12 atoms, 84 k-points, further k-points of its own for the field's response): 22 s on 16 vCPUs (AMD EPYC).", "pydefect, finite-size charge corrections, 14 runs: 2 to 3 s each on 4 vCPUs, summing to 32 s.", "Its runs, timed or not, include those on the perfect crystal, and any on an element, but not those behind its hull of competing phases."]}}